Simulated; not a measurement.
{"formula": "LaAu2GaAl", "space_group": "P4/nmm", "property": "Bader charges", "method": {"name": "r²SCAN, with Bader's analysis of the density", "program": "our DFT code", "known_error": "In our tests on over 100 crystals, our DFT code's and VASP's mean charges of an element differed by 0.01 e in the median, and by about 0.3 e at most, in perchlorates, where our DFT code's match a calculation with all the electrons."}, "notes": ["Sites are numbered by element in the order of the structure's list, and are given only where an element's atoms differ by 0.05 e or more.", "A Bader charge is not an oxidation state: in a salt it's usually smaller, and in an alloy it also counts how the atoms share the space.", "Our own script averages the atoms' charges, and gives any maximum of the density on a bond between two like atoms of a non-metal or metalloid to those atoms.", "Electrons between the atoms, as in an electride, count as an atom's unless the density has a maximum there.", "The values leave out spin–orbit coupling."], "structure": {"origin_choice": 2, "cell": {"a": 4.479, "c": 10.379}, "sites": [["La", "2c", 0.25, 0.25, 0.2552], ["Au", "2a", 0.75, 0.25, 0], ["Au", "2c", 0.25, 0.25, 0.6321], ["Ga", "2b", 0.75, 0.25, 0.5], ["Al", "2c", 0.25, 0.25, 0.8744]], "relaxed_in": "r²SCAN", "starting_structure": "a calculated one from the Open Quantum Materials Database"}, "values": {"mean_charges_e": {"La": 1.63, "Au": -1.77, "Ga": 0.27, "Al": 1.65}, "charges_of_unlike_sites_e": {"Au1": -1.84, "Au2": -1.71}, "mean_basin_volumes_Å3": {"La": 22.3, "Au": 28.5, "Ga": 16.1, "Al": 8.6}}, "ground_state": {"method": "r²SCAN", "program": "our DFT code", "energy_above_hull_meV_per_atom": 10, "magnetic_order": "none"}, "notes_on_the_results": {"notes": ["The remaining notes are on the crystal's structure and ground state.", "The crystal lies 10 meV per atom above another structure of this formula, one from OQMD in space group P4/nmm too but with its atoms arranged differently."]}, "run_times": {"this_property": ["Our DFT code, r²SCAN single point with Bader charges (10 atoms, 432 k-points): 26 s on 4 vCPUs (AMD EPYC)."]}}